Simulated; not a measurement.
{"property": "binding of a point defect to a dislocation", "host": "SiC", "host_structure": "zinc-blende", "dislocation": "30° Shockley partial", "burgers_vector": "1/6⟨112⟩, 1.78 Å long", "line": "⟨110⟩", "glide_plane": "{111}", "core": "Si core", "form": "glide set, with its core atoms paired along the line", "defect": "interstitial O", "series": ["Interstitials at the 30° Shockley partial (Si core) in 3C-SiC, by defect", "Interstitial O at the dislocations of 3C-SiC, by dislocation"], "definition": "The defect's energy in the perfect crystal less that at its best place found at the core, each over the same cell without it, so that a positive value means attraction. The defect is defined by the atoms added and removed, and may take any shape. The main value has the Fermi level at the middle of each method's own gap, and on each side the charge that HSE06 makes stable there, among those found. The cores' own bands keep their filling.", "cell": "A periodic cell of 576 atoms, 12.3 Å long along the line, has two straight dislocations of opposite sign, joined by a ribbon of intrinsic stacking fault. Each lies 15 Å from the nearest other, and the cell was strained to cancel its mean stress, except along the line. The two cores are chemically unlike. One dislocation takes the defect.", "method": "Plane-wave PAW DFT in our DFT code, at 0 K, with no vibrations or spin–orbit coupling. Every run has a cutoff of 330 eV (the middle of its fade, and below the program's default for many elements) and Gaussian smearing of 0.01 eV. r²SCAN relaxed the structures, at its own lattice. The values in HSE06 and a dielectric-dependent r²SCAN hybrid (15.3% exact exchange, which is 1/ε∞ in r²SCAN) are single points on those. Each supercell's energy follows our DFT code's search for lower electronic states, magnetic ones included. The reference is a perfect supercell of 576 atoms with the same length along the line. Forces are under 0.02 eV/Å, at the k-point (¼, ¼, ¼). Charged cells have Kumagai and Oba's correction, with r²SCAN's static permittivity (a mean of 9.8), and the two cells are aligned by the potential at the atoms farthest from the cores. A charge counts only where our own test finds its carriers bound to the defect, and not spread through the cell or along a core. A carrier that only a hybrid's own relaxation would trap is missed.", "search": "At the core the learned potential PET-MAD made 96 relaxations, from unlike hollows and other places and from random leaps. At each charge of the main search another learned potential relaxed 76 starts. In 128 more in all, the interstitial had changed places with a near atom. DFT relaxed 12 structures: the lowest of those, and at other charges its own lowest and some with a bond opened. The perfect crystal was searched likewise, with 15 in DFT.", "known_errors": "This kind of calculation missed its small check against measurements. In Si, r²SCAN binds neutral O 44% and neutral B 90% more strongly than measured, and neutral Au 53% more weakly, though measurements average over sites. A weaker check of sites, mostly against images of nitride alloys, passed with 9 of 10: in eight cases in GaN, AlN and diamond (four from one experiment) r²SCAN puts the solute on the observed side of the core, as its size alone would, and in GaN it picks the dislocation that gathers more Al, but not the one that gathers more Mg. Binding energies in other hosts, and the charge levels, are unchecked. In 15 repeats, a cell with 1.8 times the atoms changed r²SCAN's binding by 0.025 eV (3%) on average, and by up to 0.08 eV (20%) for a charged dopant in GaAs. In 5, a longer line changed it by 0.016 eV (1%) on average. In 29 random cases, two searches from different seeds, one twice as wide and neither with exchanges of atoms, gave main values within 0.05 eV in 25. For a vacancy and an interstitial in SiC they differed by 0.6 and 0.7 eV (19 and 66%). In 6 cases the energy at some charge differed by over 0.1 eV, so the other charges and the levels are less sure. On 67 bindings in 14 semiconductors, r²SCAN in VASP differed by 0.024 eV (2%) on average, and at most by 0.18 eV (43%), for Cu in InP. That leaves out five in which VASP ended in another spin state, and those in which it gave no value. In 58 tests of r²SCAN, PBEsol and RPBE on small cells, these settings gave forces within 0.5% of those at 600 eV with the default cores.", "charge": {"at_the_core": 0, "in_the_perfect_crystal": 0}, "binding_energy_eV": {"r²SCAN": 2.76, "HSE06": 2.61, "dielectric-dependent r²SCAN hybrid": 2.79}, "agreement": "All find attraction. They span 0.18 eV, or 7% of their mean size.", "by_charge": {"+2": {"r²SCAN at the core": "1 C + 2 Si at 1.52–1.81 Å, 0.0 μB, but not stable while the clean core is neutral, so the core itself may hold these carriers", "r²SCAN in the perfect crystal": "leaves holes in a band"}, "+1": {"r²SCAN at the core": "2 Si at 1.57 Å, 1.0 μB, but not stable while the clean core is neutral, so the core itself may hold these carriers", "r²SCAN in the perfect crystal": "1 C + 2 Si at 1.40–1.75 Å, 1.0 μB"}, "0": {"r²SCAN at the core": "2 Si at 1.57 Å, 0.0 μB", "r²SCAN in the perfect crystal": "1 C + 1 Si at 1.40–1.58 Å, 0.0 μB", "binding_eV": {"r²SCAN": 2.76, "HSE06": 2.61}}, "−1": {"r²SCAN at the core": "not calculated", "r²SCAN in the perfect crystal": "4 Si + 1 C at 1.78–2.16 Å, 1.0 μB, and metastable, as freeing carriers to a band gains 1.57 eV"}, "−2": {"r²SCAN at the core": "not calculated", "r²SCAN in the perfect crystal": "4 Si at 1.79 Å, 0.0 μB, and metastable, as freeing carriers to a band gains 0.49 eV"}}, "charge_levels": {"about": "Transitions between the charges that count, in eV above the perfect crystal's valence edge, so with no shallow, hydrogen-like ones. HSE06 has only the charges that r²SCAN makes stable, or nearly so, in or near its gap, at the core or in the crystal. The core's are given only within the window in which the clean core stays neutral, as judged by the clean array's bands and by opening a bond to trap two carriers.", "r²SCAN": {"crystal's_gap": 1.72, "in_the_perfect_crystal": {"+1/0": 0.09}, "window": [0.49, 1.72], "at_the_core": "none found", "binding_eV_with_the_Fermi_level_at_the_window's_ends": [2.76, 2.76]}, "HSE06": {"crystal's_gap": 2.23, "in_the_perfect_crystal": {"+1/0": 0.41}, "window": [0.77, 2.23], "at_the_core": "none found", "binding_eV_with_the_Fermi_level_at_the_window's_ends": [2.61, 2.61]}}, "by_place": {"about": "r²SCAN's binding at each unlike place that it relaxed, with the charge 0 there and in the perfect crystal.", "columns": ["x from the core's middle (Å)", "y", "the clean site's volume (% over the crystal's)", "nearest atoms", "binding (eV)"], "rows": [[0.1, 0.5, 3.9, "2 Si at 1.57 Å", 2.76], [-0.4, -2.0, 4.0, "1 C + 1 Si at 1.43–1.63 Å", 2.32], [-0.4, -2.0, 5.4, "1 C + 1 Si at 1.42–1.62 Å", 2.14], [-0.3, 0.1, 5.2, "1 C + 2 Si at 1.54–1.77 Å", 0.73]]}, "structures_in_r²SCAN": {"about": "Of the main states. Atoms are given in Å from the guest, with z along the line, and at the core y normal to {111}. The crystal's nearest neighbours are 1.89 Å apart. An interstitial's clean site is the six nearest atoms of the clean cell. A Löwdin charge depends on its basis, and suits only a comparison of the two places.", "clean_core": {"period_ang": 6.16, "in_6.16_ang_of_line": {"rings_of_3_4_5_or_7_atoms": {"5": 3}, "atoms_without_their_four_usual_neighbours": {"Si bonded to 3 C and 1 Si": 2}}, "shortest_and_longest_bonds_ang": {"Si–C": [1.84, 2.0], "Si–Si": [2.37, 2.37]}, "least_and_greatest_bond_angle_deg": [91, 124]}, "at_the_core": {"ang_from_the_core's_middle": 0.5, "side": "the extra half-plane's (compressed)", "clean_site's_Voronoi_volume_percent_over_the_crystal's": 3.9, "electron's_potential_energy_at_the_clean_site_over_the_far_atoms'_eV": 0.13, "nearest_atoms": "2 Si at 1.57 Å", "host_atoms_that_moved_over_0.3_bonds": 0, "Lowdin_charge_e": -0.85, "moment_added_to_the_cell_muB": 0.0, "atoms": ["O 0.00 0.00 0.00", "Si 0.09 0.10 1.56", "Si -0.02 0.09 -1.57", "C -1.69 -0.75 -1.41", "C 1.76 -0.74 1.38", "Si -2.44 -0.09 0.24", "C 0.03 1.94 -1.60", "Si 2.52 -0.08 -0.25", "C 0.06 1.94 1.64", "C -1.55 -0.70 1.91", "C 1.61 -0.71 -1.91", "Si -0.81 2.48 0.04", "Si -1.39 -2.57 -1.02", "C -2.54 1.80 0.16", "Si 1.46 -2.59 0.98", "C 2.63 1.82 -0.13", "C -0.39 -3.15 0.64"]}, "in_the_perfect_crystal": {"nearest_atoms": "1 C + 1 Si at 1.40–1.58 Å", "host_atoms_that_moved_over_0.3_bonds": 0, "Lowdin_charge_e": -0.58, "moment_added_to_the_cell_muB": 0.0, "relaxation_volume_from_the_cell's_pressure_ang3": 10.3, "atoms": ["O 0.00 0.00 0.00", "C -0.25 1.31 -0.43", "Si -0.23 -1.51 -0.40", "Si 1.58 1.62 -0.42", "Si -1.16 1.62 1.16", "C 0.68 -1.90 1.19", "C -2.05 -1.79 -0.43", "C 0.65 -1.79 -1.99", "C 2.40 0.84 1.11", "C -0.24 0.84 2.64", "Si -1.16 1.55 -2.01", "Si 2.40 -1.09 1.12", "Si -0.23 -1.09 2.64", "C 2.40 0.83 -1.94", "C -2.88 0.83 1.11", "Si -2.88 -1.07 1.11", "Si 2.41 -1.07 -1.94"]}}, "run_times": ["r²SCAN relaxation of the host alone in the dipole's cell, with a search for lower electronic states, in our DFT code (576 atoms): 290 s on 16 vCPUs (AMD EPYC).", "a search of a defect's sites and shapes, with the learned potential PET-MAD, 2 runs (576 atoms): 459 to 734 s each on 16 vCPUs (AMD EPYC).", "r²SCAN relaxation of the defect in the dipole's cell, with a search for lower electronic states, in our DFT code, 12 runs (577 atoms): 19 to 48 s each on one H100.", "relaxations with a learned potential, and not DFT, 15 runs (577 atoms): 7 to 27 s each on one shared H100.", "r²SCAN relaxation of the host after the guest has left, in the dipole's cell, with a search for lower electronic states, in our DFT code (576 atoms): 20 s on one H100.", "HSE06 single point of the defect in the dipole's cell, with a search for lower electronic states, in our DFT code, 3 runs (577 atoms): 31 s each on one H100.", "HSE06 single point of the host alone in the dipole's cell, with a search for lower electronic states, in our DFT code (576 atoms): 27 s on one H200.", "r²SCAN relaxation of carriers that the clean core traps, in the dipole's cell, with a search for lower electronic states, in our DFT code, 2 runs (576 atoms): 298 to 303 s each on 16 vCPUs (AMD EPYC).", "HSE06 single point of carriers that the clean core traps, in the dipole's cell, with a search for lower electronic states, in our DFT code (576 atoms): 28 s on one H200.", "dielectric-dependent r²SCAN hybrid single point of the defect in the dipole's cell, with a search for lower electronic states, in our DFT code (577 atoms): 40 s on one H100.", "dielectric-dependent r²SCAN hybrid single point of the host alone in the dipole's cell, with a search for lower electronic states, in our DFT code (576 atoms): 38 s on one H200.", "r²SCAN relaxation of the host alone in the perfect supercell, with a search for lower electronic states, in our DFT code (576 atoms): 245 s on 16 vCPUs (AMD EPYC).", "r²SCAN relaxation of the defect in the perfect supercell, with a search for lower electronic states, in our DFT code, 15 runs (577 atoms): 19 to 80 s each on one H100.", "HSE06 single point of the defect in the perfect supercell, with a search for lower electronic states, in our DFT code, 3 runs (577 atoms): 31 to 33 s each on one H100.", "HSE06 single point of the host alone in the perfect supercell, with a search for lower electronic states, in our DFT code (576 atoms): 29 s on one H200.", "dielectric-dependent r²SCAN hybrid single point of the defect in the perfect supercell, with a search for lower electronic states, in our DFT code (577 atoms): 41 s on one H100.", "dielectric-dependent r²SCAN hybrid single point of the host alone in the perfect supercell, with a search for lower electronic states, in our DFT code (576 atoms): 36 s on one H200."]}